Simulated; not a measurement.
{"formula": "NbNiZn2", "space_group": "I4/mmm", "property": "magnetic ground state among collinear orders", "method": {"name": "r²SCAN", "program": "dft", "known_error": "On metals of V to Ni other than oxides and halides in our tests, it told rightly whether a magnet has a net moment or is an antiferromagnet in 82 of 96, made strong magnets' net moments 14% too large on average, and gave moments to 13 of 22 that have no magnetic order. Its competing phases and elements may have used any of our builds. Put on one zero, their energies agreed within 0.13 meV per atom in nine of ten, but about one magnetic run in fifty ended in another state."}, "notes": ["The moments are spins alone, and a site's is that within a sphere whose radius is about 0.4 of its atom's shortest bond.", "Moments that are too large can reverse the polarisation's sign, as they do in iron.", "In our tests r²SCAN made most magnetic metals' net moments too large, a few by over half. A weak moment can be several times too large, and even a large one may not be real."], "caution": "Some of these results are doubtful; see the notes after them.", "values": {"magnetic_order": "ferromagnetic", "kind_of_order_is_decided_in_this_method": true, "net_moment_μB_per_formula_unit": 0.68, "magnetisation_T": 0.14, "site_moments_μB": {"Nb": 0.12, "Ni": 0.52}, "spin_polarisation_at_fermi_level_percent": -26, "list_of_orders": [{"order": "parallel spins", "energy_meV_per_magnetic_atom": 0}, {"order": "spins opposed in none of the Ni–Ni pairs at 2.77 Å and all at 7.31 Å", "energy_meV_per_magnetic_atom": 2.9}, {"order": "spins opposed in 1/4 of the Ni–Ni pairs at 2.77 Å and none at 7.31 Å (0.4 μB on Ni)", "energy_meV_per_magnetic_atom": 18.3}, {"order": "spins opposed in half of the Ni–Ni pairs at 2.77 Å and none at 7.31 Å (0.3 μB on Ni)", "energy_meV_per_magnetic_atom": 30}]}, "structure": {"cell": {"a": 3.908, "c": 14.652}, "sites": [["Nb", "4e", 0, 0, 0.1329], ["Ni", "4d", 0, 0.5, 0.25], ["Zn", "4c", 0, 0.5, 0], ["Zn", "4e", 0, 0, 0.3627]], "relaxed_in": "r²SCAN", "starting_structure": "a calculated one from the Alexandria database"}, "ground_state": {"method": "r²SCAN", "program": "dft", "energy_above_hull_meV_per_atom": 87}, "notes_on_the_results": {"notes": ["By their coarse meshes of k-points, the list's energies can be several meV off.", "The polarisation is averaged over about 0.1 eV, and is negative since it favours the minority spin.", "This is the lowest state found from nine collinear starts. The list's distances and energies, per Ni, are from rougher runs with fewer k-points, on the structure relaxed from parallel spins. With the full k-points, and relaxed only where that promised a gain, the best other state lies 6.1 meV per Ni higher. The list leaves out further states, from +31 up."]}}